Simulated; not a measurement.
{"formula": "Ag7NiF12", "space_group": "R-3", "property": "orbital make-up of the electronic states", "method": {"name": "r²SCAN+U (U = 2.4 eV on Ni), with Löwdin's projections of the states", "program": "our DFT code", "known_error": "In our tests on eleven compounds of Cr to Ni, VASP's U, which acts on other orbitals than our DFT code's, gave the d states 1 to 9 points more of the valence edge, in one made the lowest empty state another band's, and moved the d states' centre up by up to 0.4 eV and the anion's p down by up to 0.6 in the five where those were compared, while another choice of orbitals often changes a share by 10 to 60% of itself."}, "notes": ["Our DFT code projects the states on free atoms' orbitals, made orthogonal by Löwdin's method, and our own script averages over energy, so counts and shares are approximate.", "A shell's centre is the mean energy of the middle 80% of its filled states, over all its element's atoms, and its marks are the means around their 10% and 90% points. Its count includes its share of the bonds, so a formally empty shell has one too.", "What a shell has below the lowest energy that is counted, as in the 2s bands of N, O and F, is left out, so its count can be short.", "Energies are from the Fermi level, and states are counted down to −12 eV. A shell may have gaps between its marks, so its centre is a mean and needn't be a level. Weight in a distant band can pull a mark far out, and the centre too.", "The U lowers the filled states of the shell that it acts on and raises the empty ones, so these figures depend on its size.", "Densities of states are of both spins, and are converged to about 5%, except beside narrow peaks and in dips. Those at the Fermi level are averaged over about 0.1 eV, so beside a steep edge they take in its tail.", "The rest of the states lies in shells that aren't named, such as most elements' outer s, or in no orbital, as between the atoms. Most metals' empty p shells aren't projected on, so their neighbours' counts and shares take in part of that weight.", "The remaining notes are on the crystal's structure and ground state.", "r²SCAN+U can choose the wrong magnetic order, or give one to a crystal that really has none."], "caution": "The crystal's structure or ground state is in some doubt; see the notes after the results.", "values": {"filled_shells": {"Ag 4d": {"electrons_per_atom": 9.6, "centre_eV": -2.17, "lower_mark_eV": -4.7, "upper_mark_eV": -0.9}, "Ni 3d": {"electrons_per_atom": 8.1, "centre_eV": -2.83, "lower_mark_eV": -5.8, "upper_mark_eV": -1.4}, "F 2p": {"electrons_per_atom": 5.7, "centre_eV": -4.13, "lower_mark_eV": -5.7, "upper_mark_eV": -1.6}}, "states_at_the_fermi_level_per_eV_per_atom": 0.29, "mean_states_per_eV_per_atom_in_ranges_from_the_fermi_level": {"−1.5 to 0 eV": 0.73, "−0.3 to 0 eV": 0.39, "0 to 0.3 eV": 0.19, "0 to 1.5 eV": 0.1}, "shares_at_the_fermi_level_percent": {"Ag 4d": 65, "F 2p": 31, "Ni 3d": 1, "the rest": 4}, "states_at_the_fermi_level_per_eV_per_atom_of_its_element": {"Ag 4d": 0.54, "Ni 3d": 0.039, "F 2p": 0.15}}, "structure": {"cell": {"a": 15.493, "c": 5.869}, "sites": [["Ag", "3a", 0, 0, 0], ["Ag", "18f", 0.076, 0.2454, 0.5053], ["Ni", "3b", 0, 0, 0.5], ["F", "18f", 0.0467, 0.6031, 0.0202], ["F", "18f", 0.0458, 0.9247, 0.6967]], "relaxed_in": "r²SCAN+U (U = 2.4 eV on Ni)", "starting_structure": "a calculated one from the Alexandria database"}, "ground_state": {"method": "r²SCAN+U", "program": "our DFT code", "energy_above_hull_meV_per_atom": 93, "magnetic_order": "ferromagnetic"}, "notes_on_the_results": {"notes": ["Within 1.5 eV of the Fermi level the density of states, per eV and atom and averaged over about 0.1 eV, is highest (2.14) at the lower end of that range. Within 1.5 eV of the Fermi level it is lowest (0.000) at +1.35 eV.", "The remaining notes are on the crystal's structure and ground state.", "The electrons with a U may settle in several states, and this is the lowest that a search found in this cell.", "The ground state's Fermi level lies about 0.6 eV below a gap of about 1.5 eV, with 3 holes between them for every 20 atoms.", "The crystal comes out as a metal with its U, which suits insulators: a U favours moments, and an order of charges or orbitals that would open a gap can be missed."]}, "run_times": {"this_property": ["Our DFT code, r²SCAN+U single point with density of states, 2 runs (20 atoms, 12×12×12 k-mesh for the density of states, spin-polarised): 2.8 min (7×7×7 k-mesh) and 9.8 min (10×10×10 k-mesh) on 32 vCPUs (AMD EPYC)."]}}